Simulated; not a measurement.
{"material": "amorphous Ge₂₃In₁₈Se₅₂Te₇", "family": "selector and phase-change alloys", "design": {"base": "Se", "second": "Te", "second_percent": 7, "third": "In", "third_percent": 18, "fourth": "Ge", "fourth_percent": 23}, "nominal_atomic_percent": {"Ge": 23.0, "In": 18.0, "Se": 52.0, "Te": 7.0}, "method": "One cell of this glass, which learned potentials quenched from the melt and DFT then relaxed. One cell's values scatter about the glass's. The melts were cooled under a load, which was chosen to bring six trial glasses near their measured densities. So fast a quench leaves more disorder than a real glass has, and the composition may really crystallise or unmix. VASP then calculated the cells in r²SCAN+rVV10 at one k-point, without spin. A cell counts as relaxed if no force is over 0.15 eV/Å. A learned potential proposes how the ions follow a strain or a field, and directions in which it slides are pinned. That can leave one cell's modulus a fifth too high. The moduli are Voigt's averages, an upper bound. Neighbours are counted within 0.4 Å of the sum of their covalent radii but not across four-membered rings, and their means are over the atoms. The mean bond length averages each kind of bond's median. The formation energy is from the elements' crystals and molecules, whose runs had their own cutoff and k-meshes, with no correction. The electrons' responses are plain r²SCAN's. The spectrum is of independent electrons on a finer mesh, with the empty bands raised by HSE06's shift. Tauc's line is fitted where α is 100,000 to 400,000 per cm. The index is at 1550 nm, from that spectrum alone. The index leaves out the defects' absorption, below the Tauc gap or under 0.25 eV in r²SCAN. A nearly gapless cell's index can be a fifth from the others'.", "check_against_measurements": {"summary": "Against measurements on chalcogenide films and glasses, this method's mean error, and its root-mean-square error in a change, were: density 3% low and 4% (32 cases, and 1 with no value); Young's modulus 14% low and 20% (32 cases); index 7% high and 11% (18 cases); dielectric constant κ 4% high and 24% (8 cases, and 2 with no value); Tauc gap 22% low and 29% (27 cases). Over amorphous materials of all sorts, they were 1% high and 2% for 50 bond lengths, and 1% high and 13% for 53 coordination numbers. Between like materials the Tauc gap did no better than predicting no change. There were too few cases to judge dielectric constant κ. No formation energy or thermal conductivity was compared.", "properties": {"density": {"bar": "met", "least_change_taken_as_resolved": "10%"}, "Young's modulus": {"bar": "missed, with an error in a change of 20%, against a bar of 13% and 44% for predicting no change", "least_change_taken_as_resolved": "22%"}, "refractive index": {"bar": "missed, with an error in a change of 11%, against a bar of 3.5% and 22% for predicting no change", "least_change_taken_as_resolved": "13%"}, "mean bond length": {"bar": "missed, with an error in a change of 2.7% among films, against a bar of 2% and 22% for predicting no change", "least_change_taken_as_resolved": "4%"}, "mean coordination number": {"bar": "missed, with an error in a change of 13% (15% among films), against a bar of 10% and 69% for predicting no change", "least_change_taken_as_resolved": "17%"}}, "failed": {"Tauc gap, between like materials": "an error in a change of 29%, against a bar of 9% and 24% for predicting no change"}}, "atoms_in_the_cell": {"Ge": 23, "In": 18, "Se": 52, "Te": 7}, "density_g_per_cm3": 5.053, "youngs_modulus_gpa": 27.961, "mean_coordination": 3.16, "mean_bond_length_angstrom": 2.579, "formation_energy_ev_per_atom": -0.323, "static_dielectric_constant": 15.758, "refractive_index": 2.992, "tauc_gap_ev": 1.12, "bulk_modulus_gpa": 21.959, "shear_modulus_gpa": 10.856, "electronic_dielectric_constant": 8.425, "hse06_gap_between_levels_at_gamma_ev": 1.2, "failures": [], "structure_from_the_learned_potential": {"cubic_cell_side_angstrom": 14.091, "positions_angstrom": {"Ge": [[6.961, 7.302, 10.78], [12.614, 4.401, 5.173], [2.872, 11.58, 11.078], [12.564, 8.789, 1.619], [10.592, 0.984, 3.463], [5.62, 9.76, 13.327], [5.914, 8.305, 2.204], [13.771, 0.354, 5.553], [6.98, 9.911, 8.037], [10.82, 3.94, 1.628], [7.52, 4.261, 3.864], [13.614, 6.289, 3.96], [12.008, 2.613, 11.335], [4.558, 1.839, 12.344], [1.414, 9.588, 10.569], [13.4, 7.917, 11.934], [5.149, 4.623, 3.211], [12.167, 0.415, 8.972], [4.184, 1.952, 0.694], [2.228, 11.581, 3.84], [4.178, 6.061, 8.695], [9.207, 13.398, 4.782], [0.806, 1.733, 13.192]], "In": [[5.466, 0.092, 10.556], [7.537, 2.197, 0.684], [3.435, 13.201, 6.91], [12.727, 11.956, 3.034], [13.638, 6.952, 7.711], [8.739, 3.742, 7.268], [6.082, 6.952, 5.974], [1.632, 3.357, 3.021], [9.231, 10.281, 3.367], [8.119, 11.3, 11.147], [13.331, 10.581, 7.064], [8.215, 13.732, 7.311], [9.16, 8.52, 13.693], [1.66, 1.353, 10.178], [5.762, 11.295, 4.772], [8.617, 1.617, 10.927], [10.587, 8.399, 9.542], [2.841, 3.666, 6.83]], "Se": [[8.334, 6.423, 12.416], [4.533, 6.923, 3.729], [1.929, 1.325, 1.356], [11.299, 0.258, 11.24], [7.473, 9.487, 5.597], [5.762, 0.863, 1.995], [8.909, 11.537, 8.581], [10.669, 3.33, 4.208], [11.07, 10.65, 1.334], [8.33, 7.982, 2.312], [3.338, 1.432, 8.236], [5.023, 5.927, 10.899], [1.66, 7.504, 11.768], [4.441, 8.123, 7.637], [0.113, 10.451, 4.603], [13.391, 10.234, 11.428], [5.991, 9.53, 10.927], [7.873, 12.473, 3.001], [1.224, 9.081, 8.251], [8.339, 4.593, 1.598], [1.934, 5.201, 8.744], [8.393, 6.006, 5.205], [11.528, 8.731, 7.138], [5.397, 4.573, 7.301], [6.672, 3.087, 12.438], [1.514, 13.412, 11.786], [0.377, 2.87, 5.413], [10.069, 3.752, 10.717], [8.167, 7.553, 8.703], [12.947, 0.518, 3.103], [3.821, 3.016, 4.407], [3.383, 10.759, 5.979], [7.551, 2.218, 4.888], [7.674, 10.679, 14.012], [12.363, 6.56, 10.258], [11.748, 7.734, 3.598], [0.439, 11.962, 1.088], [4.475, 12.095, 9.349], [1.992, 14.011, 4.783], [7.021, 1.444, 8.845], [13.501, 2.475, 9.331], [10.275, 9.949, 11.598], [4.857, 10.37, 2.5], [1.111, 6.924, 5.521], [5.078, 7.618, 0.089], [5.841, 13.611, 5.932], [11.888, 4.95, 7.296], [4.335, 4.382, 0.986], [10.676, 1.005, 7.307], [2.604, 3.2, 11.891], [10.855, 11.627, 5.051], [7.548, 13.61, 12.18]], "Te": [[14.02, 12.722, 8.631], [11.782, 7.088, 13.928], [10.218, 1.294, 0.821], [0.728, 5.647, 1.76], [0.946, 9.486, 1.185], [13.175, 3.806, 13.309], [3.873, 11.616, 13.472]]}}, "structure_relaxed_by_dft": {"cubic_cell_side_angstrom": 14.213, "positions_angstrom": {"Ge": [[7.071, 7.407, 10.656], [12.661, 4.386, 5.312], [2.877, 11.838, 11.077], [12.396, 8.664, 1.62], [10.657, 0.931, 3.611], [5.57, 9.828, 13.302], [5.894, 8.437, 2.172], [13.971, 0.202, 5.549], [7.116, 9.939, 8.078], [10.862, 3.864, 1.7], [7.505, 4.218, 3.844], [13.626, 6.311, 4.125], [11.938, 2.715, 11.344], [4.498, 1.852, 12.43], [1.646, 9.735, 10.569], [0.11, 7.722, 12.549], [5.122, 4.675, 3.201], [12.028, 0.037, 9.178], [4.097, 2.013, 0.665], [2.325, 11.71, 3.826], [4.339, 6.049, 8.608], [9.251, 13.464, 4.911], [0.734, 1.878, 13.185]], "In": [[5.476, 0.199, 10.555], [7.517, 2.084, 0.763], [3.214, 13.23, 7.021], [12.812, 11.991, 3.069], [13.77, 7.016, 7.915], [8.947, 3.79, 7.465], [6.271, 7.023, 5.946], [1.46, 3.302, 3.102], [9.261, 10.34, 3.442], [8.112, 11.415, 11.21], [13.942, 10.662, 7.151], [8.214, 13.927, 7.46], [9.103, 8.584, 13.766], [1.558, 1.449, 10.119], [5.857, 11.469, 4.786], [8.625, 1.783, 11.1], [11.87, 8.954, 10.205], [2.937, 3.659, 6.83]], "Se": [[8.179, 6.533, 12.483], [4.591, 6.994, 3.735], [1.795, 1.405, 1.234], [10.976, 0.539, 11.667], [7.561, 9.583, 5.607], [5.603, 0.897, 2.045], [8.948, 11.673, 8.668], [10.701, 3.296, 4.345], [11.087, 10.671, 1.438], [8.263, 8.084, 2.311], [3.407, 1.487, 8.3], [5.337, 5.791, 10.72], [2.495, 7.857, 11.66], [4.576, 8.137, 7.572], [0.217, 10.522, 4.579], [13.792, 10.158, 11.705], [5.958, 9.597, 10.909], [7.925, 12.579, 3.053], [1.492, 9.048, 8.313], [8.351, 4.534, 1.589], [2.088, 5.222, 8.734], [8.492, 5.943, 5.132], [11.883, 9.111, 7.594], [5.494, 4.575, 7.134], [6.663, 3.1, 12.661], [1.511, 13.675, 11.833], [0.322, 2.835, 5.532], [10.083, 4.007, 10.75], [8.369, 7.804, 8.721], [12.964, 0.456, 3.022], [3.742, 3.033, 4.349], [3.469, 10.815, 5.893], [7.612, 2.139, 4.789], [7.602, 10.754, 14.058], [12.988, 6.61, 10.477], [11.841, 7.866, 3.82], [0.379, 11.843, 1.063], [4.539, 12.283, 9.4], [2.067, 14.18, 4.674], [7.063, 1.621, 8.975], [13.376, 2.297, 9.379], [10.318, 10.184, 11.891], [4.819, 10.488, 2.513], [1.043, 6.956, 5.651], [4.999, 7.742, 0.081], [5.808, 13.695, 6.157], [11.904, 5.073, 7.375], [4.29, 4.435, 0.963], [10.589, 1.079, 7.499], [2.565, 3.281, 11.927], [10.948, 11.701, 5.116], [7.439, 13.729, 12.222]], "Te": [[0.57, 13.03, 8.251], [11.42, 7.0, 14.147], [10.18, 1.143, 0.974], [0.546, 5.616, 1.894], [0.714, 9.328, 1.168], [13.129, 3.858, 13.354], [3.861, 11.74, 13.481]]}}, "run_times": ["melt and quench on a learned NEP in LAMMPS, and an anneal on PET-MAD-S 1.6, 6 runs (100 atoms): 1,147 to 1,335 s each on 4 vCPUs (AMD EPYC).", "r²SCAN+rVV10 relaxation in VASP, 6 runs (100 atoms): 540 to 1,270 s each on 16 vCPUs (AMD EPYC, Intel Xeon).", "r²SCAN response to a field in VASP, 4 runs (100 atoms): 925 to 2,789 s each on 16 vCPUs (AMD EPYC, Intel Xeon).", "r²SCAN+rVV10 force constants in VASP, 4 runs (100 atoms): 480 to 685 s each on 16 vCPUs (AMD EPYC, Intel Xeon).", "r²SCAN+rVV10 elastic constants in VASP, 6 runs (100 atoms): 755 to 1,058 s each on 16 vCPUs (AMD EPYC, Intel Xeon).", "HSE06 levels in VASP, 4 runs (100 atoms): 171 to 304 s each on 16 vCPUs (AMD EPYC, Intel Xeon).", "r²SCAN optical spectrum in VASP, 4 runs (100 atoms): 353 to 592 s each on 16 vCPUs (AMD EPYC, Intel Xeon)."]}